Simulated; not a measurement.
{"material": "amorphous SiO₂/largely crystalline HfO₂ with an oxide layer of Cs, at 3.6×10¹⁴ cations/cm²", "family": "thinner and thicker dipole layers between amorphous silica and largely crystalline hafnia", "design": {"dopant": "Cs", "codopant": null, "share": 50, "cations": 4}, "added_cations_1e14_per_cm2": {"Cs": 3.63}, "method": "Learned potentials made this structure. NEP89 quenched the two films, and PET-MAD relaxed them, and then, with every mass set to 25 u, melted the middle of the stack at 5000 K, held it at 3200 K for 4.5 ps, cooled it to 1400 K in 9 ps and then to 100 K, and relaxed it. r²SCAN at 500 eV (PAW, Γ point, dipole correction) then relaxed it for up to 12 steps, towards 0.12 eV/Å. Atoms tagged 0 stayed where the potentials put them, and those tagged 2 moved as one body. The undoped stacks' and crystalline oxides' values were calculated beforehand in the DFT code, with the same PAW files. A threshold shift is the vacuum step of a blank, which is the same stack with a layer of HfO₂, less this stack's. The blank's layer has as many cations as this one. What HSE06 adds to the blank is taken from a blank with eight. No cell was tested for whether bonds still join the silica to the hafnia.", "check_against_measurements": "At this dose the method failed its check. With La, Al and Y, mean shifts from the blank were 0.165 V off, where predicting no shift gives 0.166, though the three came out in the measured order. From the stack with no layer, which wasn't the check's zero, they were 0.05 V off. The measured values were interpolated or scaled from other doses, and the other elements and quantities are unchecked at this one. No measured shift was compared for Cs.", "limits": "There is no silicon channel, gate metal or fixed charge, and the layer was put at the interface by hand. The potentials have no explicit long-range electrostatics. PET-MAD's energies favour large dipoles more than r²SCAN's do, so it probably exaggerates differences between layers. The slab's free faces can set its gap. The melt's height is fixed by an assumed volume for each oxide, which the added thickness mostly repeats.", "note": "This is one small glass. Its step scatters from glass to glass by 0.6 to 1.2 V, depending on the layer, so only the mean of many is a prediction. A state's shares are as the DFT code divides it among the atoms, and another division would give other shares.", "zero_of_the_shifts": "The blank only adds HfO₂ to HfO₂, which should shift nothing, yet its vacuum step lies 0.21 ± 0.05 V from that of the stack with no layer, for an unknown cause. So the zero of these shifts is unsure by about that much, and those from the blank were mostly more negative than the measured ones.", "threshold_shift_of_all_cells_V": {"mean": -1.535, "standard_error": 0.116, "cells": 126, "mean_from_the_stack_with_no_layer": -1.317}, "r2SCAN": {"vacuum_step_hafnia_less_silica_eV": 2.187, "slab_gap_eV": 2.068, "highest_filled_state_shares": {"O": 0.95, "Si": 0.0, "Hf": 0.04, "Cs": 0.0}, "lowest_empty_state_shares": {"O": 0.71, "Si": 0.23, "Hf": 0.0, "Cs": 0.06}, "threshold_shift_V": -3.8, "largest_force_left_eV_per_angstrom": 0.078, "dopants": {"Cs": {"effective_coordination_number": 6.69, "oxygen_bond_angstrom": 3.084, "share_of_its_oxygens_on_Si": 0.62, "share_of_its_oxygens_on_Hf": 0.41}}, "Si_O_Si_bridges": 47, "oxygens_on_one_Si": 2, "O_O_bonds": 0}, "structure_from_the_learned_potentials": {"cell_angstrom": [10.5, 10.5, 29.0], "elements": "O O O O O O Si O O O O Si O Si O O O O O O Si Si O O O Si O O Si Si O O Si O O O Si Si O O O Si O Si O Si O O O O O Si Si Si O O Si Si O Si O Si O Si O O O Si O O O Si O Hf Hf O O Hf O Hf Hf O O Hf O O Hf O O O O O Hf Hf Hf O O O O O O Hf O Hf O O O Hf O Hf O Hf Hf Hf O O Hf O O O O O O Hf O O O O O O O O Hf O O O Hf Hf O O Hf Hf O O O Cs Cs O Cs Cs", "tags": "011100101001001010101011100101000010110010110100011001110010010011011101122211221122222221111111222122221222111221111121211112221121122121222111111111", "positions_angstrom": [[5.513, 0.102, 5.772], [9.712, 0.698, 10.129], [0.069, 6.408, 12.355], [6.34, 7.06, 10.451], [1.048, 9.253, 6.536], [4.401, 6.578, 8.66], [4.305, 3.639, 9.948], [0.268, 1.223, 5.731], [5.777, 0.998, 12.737], [9.171, 1.807, 7.717], [7.974, 6.078, 5.603], [4.528, 2.023, 12.414], [6.774, 4.021, 6.581], [9.333, 6.546, 8.344], [8.236, 0.266, 12.255], [2.059, 8.61, 8.849], [9.716, 8.798, 11.363], [5.366, 3.629, 8.663], [9.345, 6.576, 9.975], [2.837, 3.448, 9.222], [5.152, 7.669, 9.558], [8.251, 4.642, 6.381], [4.393, 4.812, 11.03], [8.072, 6.897, 12.322], [4.676, 3.447, 13.169], [6.03, 10.327, 8.786], [4.247, 4.987, 6.618], [6.472, 0.117, 10.316], [10.263, 1.562, 8.87], [2.569, 8.758, 10.354], [8.074, 7.434, 7.79], [4.642, 2.486, 6.364], [9.298, 1.867, 6.097], [9.106, 3.44, 5.659], [0.399, 0.443, 12.497], [2.879, 0.58, 6.271], [6.659, 10.4, 11.921], [1.582, 6.102, 11.748], [4.71, 0.629, 8.245], [7.489, 8.835, 5.676], [3.158, 1.202, 12.863], [4.408, 0.924, 6.655], [1.908, 7.581, 11.213], [1.871, 0.939, 11.905], [7.22, 0.104, 7.732], [4.286, 5.118, 13.03], [5.75, 8.758, 8.549], [9.016, 5.047, 7.771], [2.831, 7.26, 6.715], [1.593, 2.412, 11.305], [2.227, 10.248, 10.873], [1.318, 0.357, 6.651], [1.547, 7.996, 7.442], [1.5, 3.504, 10.112], [2.664, 5.544, 12.773], [1.266, 5.012, 10.599], [7.268, 7.373, 6.356], [4.265, 6.544, 7.038], [6.361, 8.878, 12.39], [5.257, 3.793, 7.05], [1.049, 0.831, 8.188], [6.495, 7.274, 12.06], [5.643, 7.14, 6.396], [7.098, 10.354, 6.121], [4.588, 2.249, 10.802], [4.156, 8.515, 10.517], [0.276, 7.023, 7.724], [9.662, 10.406, 11.548], [4.206, 5.415, 14.661], [0.15, 3.063, 9.342], [8.124, 0.929, 5.459], [9.433, 7.199, 11.484], [2.138, 1.956, 19.758], [0.43, 1.84, 23.11], [0.431, 7.095, 23.109], [5.683, 2.993, 23.532], [9.183, 9.918, 19.907], [3.93, 0.823, 19.269], [9.184, 8.245, 23.533], [9.182, 9.68, 22.005], [0.441, 0.8, 19.416], [4.688, 7.147, 18.251], [2.176, 8.243, 23.535], [7.43, 7.096, 23.114], [7.43, 0.591, 21.524], [3.93, 0.591, 21.522], [2.181, 4.429, 22.012], [5.681, 8.244, 23.541], [9.181, 5.802, 23.482], [5.695, 4.992, 19.834], [9.211, 1.937, 19.787], [0.171, 7.449, 17.838], [4.091, 6.64, 16.246], [1.995, 8.694, 18.058], [7.398, 0.897, 19.281], [9.2, 7.114, 19.834], [7.434, 3.317, 21.717], [3.931, 5.842, 21.527], [0.434, 5.834, 21.529], [5.423, 8.081, 15.987], [0.432, 3.308, 21.72], [3.93, 7.093, 23.113], [5.678, 0.553, 23.479], [2.18, 9.678, 22.004], [5.666, 1.835, 19.322], [0.431, 8.558, 21.71], [2.183, 5.801, 23.483], [5.682, 4.434, 22.008], [2.203, 7.156, 19.381], [5.757, 8.837, 17.83], [7.312, 7.49, 18.236], [5.68, 9.681, 22.009], [9.184, 4.431, 22.011], [7.537, 5.82, 19.341], [7.951, 4.792, 17.718], [0.439, 4.666, 17.887], [2.122, 3.298, 18.225], [5.733, 9.81, 19.771], [2.179, 2.99, 23.54], [7.934, 2.021, 17.616], [3.931, 3.316, 21.723], [3.491, 2.021, 17.65], [2.165, 4.616, 19.884], [3.851, 5.797, 19.407], [2.485, 7.698, 16.326], [9.18, 0.55, 23.477], [3.932, 8.564, 21.724], [0.43, 0.584, 21.525], [7.552, 9.928, 17.735], [9.225, 4.62, 19.923], [7.43, 5.843, 21.529], [0.441, 2.157, 17.774], [9.082, 8.583, 18.464], [9.181, 2.992, 23.537], [5.679, 5.802, 23.482], [3.848, 9.77, 17.871], [7.431, 1.847, 23.106], [0.427, 6.05, 19.373], [7.43, 8.565, 21.722], [2.179, 0.548, 23.476], [3.93, 1.843, 23.108], [9.265, 3.33, 18.294], [2.092, 9.905, 19.82], [3.454, 4.944, 17.584], [0.314, 9.915, 17.859], [7.738, 3.809, 10.565], [10.464, 6.053, 15.398], [5.52, 6.254, 12.789], [9.24, 0.585, 15.522], [5.689, 3.156, 16.358]]}, "structure_after_r2SCAN": {"cell_angstrom": [10.5, 10.5, 29.0], "elements": "O O O O O O Si O O O O Si O Si O O O O O O Si Si O O O Si O O Si Si O O Si O O O Si Si O O O Si O Si O Si O O O O O Si Si Si O O Si Si O Si O Si O Si O O O Si O O O Si O Hf Hf O O Hf O Hf Hf O O Hf O O Hf O O O O O Hf Hf Hf O O O O O O Hf O Hf O O O Hf O Hf O Hf Hf Hf O O Hf O O O O O O Hf O O O O O O O O Hf O O O Hf Hf O O Hf Hf O O O Cs Cs O Cs Cs", "tags": "011100101001001010101011100101000010110010110100011001110010010011011101122211221122222221111111222122221222111221111121211112221121122121222111111111", "positions_angstrom": [[5.513, 0.102, 5.772], [9.717, 0.68, 10.113], [0.078, 6.386, 12.349], [6.334, 7.064, 10.453], [1.048, 9.253, 6.536], [4.401, 6.578, 8.66], [4.31, 3.608, 9.945], [0.268, 1.223, 5.731], [5.777, 0.971, 12.7], [9.171, 1.807, 7.717], [7.974, 6.078, 5.603], [4.522, 1.978, 12.389], [6.774, 4.021, 6.581], [9.333, 6.546, 8.344], [8.238, 0.245, 12.236], [2.059, 8.61, 8.849], [9.741, 8.791, 11.353], [5.366, 3.629, 8.663], [9.359, 6.588, 9.964], [2.837, 3.448, 9.222], [5.15, 7.671, 9.567], [8.251, 4.642, 6.381], [4.449, 4.792, 10.989], [8.081, 6.881, 12.284], [4.702, 3.403, 13.097], [6.03, 10.327, 8.786], [4.247, 4.987, 6.618], [6.48, 0.101, 10.307], [10.263, 1.562, 8.87], [2.561, 8.759, 10.362], [8.074, 7.434, 7.79], [4.642, 2.486, 6.364], [9.298, 1.867, 6.097], [9.106, 3.44, 5.659], [0.398, 0.444, 12.485], [2.879, 0.58, 6.271], [6.668, 10.376, 11.918], [1.6, 6.097, 11.758], [4.71, 0.629, 8.245], [7.489, 8.835, 5.676], [3.153, 1.17, 12.845], [4.408, 0.924, 6.655], [1.901, 7.578, 11.206], [1.864, 0.932, 11.898], [7.22, 0.104, 7.732], [4.317, 5.068, 13.07], [5.75, 8.758, 8.549], [9.016, 5.047, 7.771], [2.831, 7.26, 6.715], [1.588, 2.41, 11.302], [2.207, 10.251, 10.843], [1.318, 0.357, 6.651], [1.547, 7.996, 7.442], [1.499, 3.505, 10.113], [2.713, 5.54, 12.742], [1.279, 5.012, 10.597], [7.268, 7.373, 6.356], [4.265, 6.544, 7.038], [6.351, 8.858, 12.378], [5.257, 3.793, 7.05], [1.049, 0.831, 8.188], [6.499, 7.256, 12.072], [5.643, 7.14, 6.396], [7.098, 10.354, 6.121], [4.555, 2.198, 10.769], [4.148, 8.522, 10.509], [0.276, 7.023, 7.724], [9.666, 10.398, 11.547], [4.247, 5.246, 14.673], [0.156, 3.063, 9.327], [8.124, 0.929, 5.459], [9.455, 7.195, 11.488], [2.392, 1.554, 19.838], [0.682, 1.423, 23.198], [0.682, 6.678, 23.196], [5.934, 2.576, 23.619], [9.426, 9.512, 19.981], [4.193, 0.434, 19.364], [9.436, 7.827, 23.621], [9.433, 9.262, 22.092], [0.689, 0.396, 19.526], [4.854, 6.821, 18.384], [2.427, 7.825, 23.622], [7.682, 6.679, 23.201], [7.681, 0.173, 21.611], [4.181, 0.173, 21.609], [2.432, 4.012, 22.099], [5.932, 7.827, 23.628], [9.432, 5.385, 23.569], [5.934, 4.595, 19.886], [9.462, 1.54, 19.867], [0.408, 7.033, 17.916], [4.295, 6.31, 16.395], [2.251, 8.305, 18.205], [7.664, 0.48, 19.368], [9.45, 6.704, 19.926], [7.685, 2.9, 21.804], [4.182, 5.424, 21.614], [0.685, 5.416, 21.616], [5.682, 7.672, 16.095], [0.684, 2.89, 21.807], [4.181, 6.675, 23.2], [5.929, 0.135, 23.566], [2.431, 9.26, 22.091], [5.941, 1.432, 19.381], [0.682, 8.14, 21.798], [2.435, 5.383, 23.57], [5.934, 4.016, 22.095], [2.424, 6.745, 19.489], [6.004, 8.454, 17.949], [7.507, 7.088, 18.401], [5.932, 9.264, 22.097], [9.436, 4.014, 22.098], [7.783, 5.402, 19.448], [8.204, 4.396, 17.8], [0.692, 4.257, 17.954], [2.369, 2.886, 18.314], [5.989, 9.422, 19.848], [2.43, 2.572, 23.627], [8.217, 1.601, 17.669], [4.182, 2.898, 21.81], [3.761, 1.65, 17.73], [2.42, 4.207, 19.956], [4.09, 5.398, 19.509], [2.713, 7.378, 16.411], [9.431, 0.133, 23.565], [4.183, 8.147, 21.812], [0.681, 0.166, 21.613], [7.811, 9.511, 17.806], [9.48, 4.21, 20.0], [7.681, 5.426, 21.617], [0.697, 1.742, 17.849], [9.314, 8.151, 18.566], [9.432, 2.575, 23.624], [5.93, 5.385, 23.569], [4.089, 9.398, 17.966], [7.682, 1.429, 23.194], [0.666, 5.634, 19.468], [7.681, 8.147, 21.81], [2.431, 0.13, 23.563], [4.181, 1.425, 23.195], [9.516, 2.929, 18.373], [2.35, 9.508, 19.916], [3.686, 4.588, 17.638], [0.578, 9.506, 17.969], [7.655, 3.871, 10.909], [11.032, 5.628, 15.515], [5.546, 6.207, 12.781], [9.681, 0.186, 15.735], [5.965, 2.841, 16.534]]}, "run_times": ["melt and quench of 2 cells with the learned potential PET-MAD, 64 runs (150 atoms): 2,106 to 4,467 s each on 4 vCPUs (AMD EPYC, Intel Xeon).", "r²SCAN relaxation, 127 runs (150 atoms): 109 to 1,030 s each on 16 vCPUs (AMD EPYC, Intel Xeon).", "HSE06 single point, 4 runs (150 atoms): 405 to 669 s each on 16 vCPUs (AMD EPYC, Intel Xeon)."]}